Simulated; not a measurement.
{"formula": "Zr6O", "space_group": "P-31m", "property": "plasma frequency and Fermi velocity", "method": {"name": "r²SCAN", "program": "The DFT code and BoltzTraP2 26.3.1", "known_error": "In our tests on 28 metals, its plasma frequencies missed the measured ones by 13% in the median and were mostly too high, most of all in the magnets Fe and FeSn, at 1.7 and 2.6 times the measured."}, "notes": ["BoltzTraP2 interpolated the bands from 416 irreducible k-points. The sums over the Fermi surface are at 300 K, without spin–orbit coupling. The plasma frequency is Drude's, unscreened. All electrons are taken to have one mean free path λ, which isn't calculated. Correlations that make electrons heavier are left out."], "caution": "The crystal's structure or ground state is in some doubt; see the notes after the results.", "values": {"plasma_frequency_eV": 2.79, "rms_fermi_velocity_1e5_m_per_s": 3.28, "resistivity_times_mean_free_path_1e-16_ohm_m2": 21.7, "lowest_plasma_frequency_eV": 2.27, "highest_plasma_frequency_eV": 3.62, "resistivity_times_mean_free_path_along_best_axis_1e-16_ohm_m2": 13.8, "resistivity_times_mean_free_path_along_worst_axis_1e-16_ohm_m2": 30.5}, "structure": {"cell": {"a": 5.649, "c": 5.183}, "sites": [["Zr", "6k", 0.3303, 0, 0.2535], ["O", "1a", 0, 0, 0]], "relaxed_in": "r²SCAN", "starting_structure": "a calculated one, made by putting other elements into a structure from the Materials Project or the Crystallography Open Database and relaxing it with the learned potential PET-OMat"}, "ground_state": {"method": "r²SCAN", "program": "dft", "energy_above_hull_meV_per_atom": 15, "magnetic_order": "none"}, "notes_on_the_results": {"notes": ["The plasma frequency is 2.27 eV in the ab plane and 3.62 along c, with a root mean square of 2.79.", "The resistivity times λ is 30.5 × 10⁻¹⁶ Ω m² in the ab plane and 13.8 along c, with a harmonic mean of 21.7.", "The remaining notes are on the crystal's structure and ground state.", "The crystal lies 15 meV per atom above another structure of this formula, one built by analogy with a form of Ti₆O, in space group P-31c."]}, "run_times": {"this_property": ["r²SCAN single point with band energies (7 atoms, 392 k-points, bands at 70 k-points): 10 s on 4 vCPUs (AMD EPYC).", "r²SCAN single point with band energies, 4 runs (7 atoms, 392 k-points): from 6 s (bands at 205 k-points) to 10 s (bands at 320 k-points) on 16 vCPUs (AMD EPYC), summing to 32 s.", "BoltzTraP2, band interpolation and Boltzmann transport, 3 runs (7 atoms, 7 bands): from 3 s (70 irreducible k-points) to 4 s (416 irreducible k-points) on 4 vCPUs (Intel Xeon), summing to 11 s.", "Together these used 9.9 vCPU-minutes."]}}